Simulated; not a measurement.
{"formula": "Mo2Ga2C", "space_group": "P6_3/mmc", "property": "surface energy and work function", "of": {"face": "(1 0 -1 0)", "termination": "Ga (out of MoGa), with Mo (out of MoGa) at 0.88 Å and C at 1.76 Å beneath it as cut"}, "method": {"name": "r²SCAN on a slab", "program": "dft", "known_error": "In our r²SCAN tests, work functions were 0.2 eV too low on average and up to 0.7 (37 faces of 16 crystals), and five elements' mean surface energies within 21% of measurement; compounds' are untested."}, "notes": ["The surface stress is rough: in our test on one face of a metal, it went from 0.8 to 1.9 N/m with the mesh and the thickness.", "The cut isn't flat, but goes round some atoms.", "The cut breaks 21.9 Mo–Mo (2.93 to 3.05 Å), 7.3 Mo–C (2.11 Å) and 7.3 Mo–Ga (2.73 Å) bonds per nm², besides 14.6 Ga–Ga (3.05 Å) contacts, for the two new faces together.", "The slab is bare and stoichiometric. A learned potential (PET-OMat) chose its cut and starting positions, from which r²SCAN relaxed it. A reconstruction may have been missed, and no other thickness was tried."], "structure": {"cell": {"a": 3.048, "c": 17.961}, "sites": [["Mo", "4f", "1/3", "2/3", 0.0652], ["Ga", "4f", "1/3", "2/3", 0.6817], ["C", "2a", 0, 0, 0]], "relaxed_in": "r²SCAN", "starting_structure": "a calculated one from the Materials Cloud three-dimensional crystals database, as copied in the data set Massive Atomic Diversity", "slab": {"atoms": 40, "thickness_A": 10.6, "surface_cell": {"a": 3.05, "b": 17.96, "gamma": 90.0}}}, "values": {"surface_energy_J_per_m2": 1.59, "work_function_eV": 4.28, "tensile_surface_stress_averaged_over_directions_N_per_m": 1.3, "outer_atoms_move_out_from_slab_middle_A": {"Ga": -0.13}}, "ground_state": {"method": "r²SCAN", "program": "dft", "energy_above_hull_meV_per_atom": 22, "magnetic_order": "none"}, "run_times": {"this_property": ["The learned potential PET-OMat, first guess at the structure, which DFT may not use (10 atoms): 12 s on 4 vCPUs (AMD EPYC).", "The learned potential PET-OMat, screening and relaxations of candidate slabs, 3 runs (at most 112 atoms): from 43 s (1 face) to 4.1 min (15 faces) on 16 vCPUs, summing to 6.2 min.", "r²SCAN relaxation in a fixed cell (10 atoms, 144 k-points, cell with vacuum, 4 steps): 24 s on 4 vCPUs (AMD EPYC).", "r²SCAN relaxation in a fixed cell, 2 runs (cell with vacuum): 2.4 min (40 atoms, 36 k-points, 5 steps) and 5.0 min (50 atoms, 24 k-points, 6 steps) on 16 vCPUs (AMD EPYC).", "r²SCAN single point, 4 runs (10 atoms): from 10 s (1,296 k-points) to 78 s (1,404 k-points) on 4 vCPUs (AMD EPYC), summing to 2.9 min.", "r²SCAN single point, 2 runs (cell with vacuum): 67 s (40 atoms, 72 k-points) and 69 s (50 atoms, 54 k-points) on 16 vCPUs (AMD EPYC).", "Together these used 4.5 vCPU-hours.", "These runs were for 3 cuts of its faces together."]}}